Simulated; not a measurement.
{"formula": "Zn2V3O8", "space_group": "P1", "property": "piezoelectric response", "method": {"name": "r²SCAN+U (U = 1 eV on V), from the Berry phases and stresses of strained cells, the Born charges and the vibrations at Γ, at 0 K, with those charges from Berry phases, and with the electronic permittivity in HSE06, in its magnetic order", "program": "dft", "known_error": "In our tests of r²SCAN on three crystals like wurtzite, d₃₃ was 2 to 20% from the measured one, and a soft crystal's coefficients, or those whose electrons' and atoms' parts largely cancel, can be much further off; none of those tests was on a magnet."}, "notes": ["Perturbation theory here doesn't take r²SCAN with spin, so the electronic permittivity, on which k² and g rest in part, is HSE06's. In our tests HSE06's electronic permittivity was 5% below the measured one in MnO, and 7 to 25% below PBEsol+U's in four oxides.", "The coefficients are the independent ones of one domain, in Voigt's notation, with x along a and y in the plane of a and b. e is for a held strain, and d for a free crystal.", "The remaining notes are on the crystal's structure and ground state.", "r²SCAN+U can choose the wrong magnetic order, or give one to a crystal that really has none.", "A U can give moments to a compound with one d electron that really has none, as it does the metal SrVO₃, and VO₂, whose ions really pair.", "With a U, an order of the d orbitals can distort a crystal far more than it really does."], "caution": "The crystal's structure or ground state is in some doubt; see the notes after the results.", "structure": {"cell": {"a": 4.987, "b": 5.876, "c": 5.894, "alpha": 60.18, "beta": 89.2, "gamma": 72.54}, "sites": [["Zn", "1a", 0, 0, 0], ["Zn", "1a", 0.2793, 0.2439, 0.3809], ["V", "1a", 0.1148, 0.644, 0.677], ["V", "1a", 0.6235, 0.6022, 0.9562], ["V", "1a", 0.6321, 0.6177, 0.4164], ["O", "1a", 0.392, 0.4197, 0.5555], ["O", "1a", 0.3928, 0.8435, 0.5782], ["O", "1a", 0.3993, 0.4041, 0.0271], ["O", "1a", 0.42, 0.8452, 0.0694], ["O", "1a", 0.8636, 0.4021, 0.2879], ["O", "1a", 0.8798, 0.8292, 0.3446], ["O", "1a", 0.8825, 0.4028, 0.7869], ["O", "1a", 0.8982, 0.8279, 0.8132]], "relaxed_in": "r²SCAN+U (U = 1 eV on V)", "starting_structure": "a calculated one from the Alexandria database"}, "values": {"largest_longitudinal_e_C_per_m2": 2.62, "largest_longitudinal_d_pC_per_N": 11.9, "largest_shear_d_pC_per_N": 13.3, "size_of_hydrostatic_d_pC_per_N": 7.4, "largest_longitudinal_g_mV_m_per_N": 32.0, "largest_thickness_coupling_k2_percent": 6.4, "largest_shear_thickness_coupling_k2_percent": 3.5, "largest_clamped_film_e31f_C_per_m2": 0.96, "largest_harvesting_figure_GPa": 3.8, "e_C_per_m2": {"e11": -2.29, "e12": -0.59, "e13": -0.65, "e14": 0.19, "e15": 0.75, "e16": 0.21, "e21": -0.01, "e22": -0.03, "e23": -0.02, "e24": -0.02, "e25": -0.1, "e26": -0.05, "e31": 0.35, "e32": 0.14, "e33": 0.05, "e34": -0.06, "e35": -0.33, "e36": -0.1}, "d_pC_per_N": {"d11": -9.3, "d12": -0.2, "d13": 2.1, "d14": 3.4, "d15": 10.9, "d16": -3.3, "d21": 0.0, "d22": 0.1, "d23": -0.2, "d24": -0.2, "d25": -1.2, "d26": -0.3, "d31": 1.4, "d32": 1.4, "d33": -1.6, "d34": -0.1, "d35": -5.0, "d36": 0.5}}, "ground_state": {"method": "r²SCAN+U", "program": "dft", "energy_above_hull_meV_per_atom": 30, "magnetic_order": "ferrimagnetic"}, "notes_on_the_results": {"notes": ["Elastic constants, with the atoms free and no field: C₁₁ = 271, C₁₂ = 95.4, C₁₃ = 110, C₂₂ = 192, C₂₃ = 134, C₃₃ = 226, C₄₄ = 58.1, C₅₅ = 75.7 and C₆₆ = 45.2 GPa, among others.", "The longitudinal e is largest in size along (x, y, z) = (−0.95, 0.06, 0.31), at +2.62 C/m². Of that, +0.02 comes from the electrons with the atoms held, and +2.60 from the atoms' shifts.", "A plate's most nearly longitudinal thickness vibration has a coupling k² of up to 6.4%, with the plate's normal along (x, y, z) = (−0.92, −0.14, 0.35). Along it, the static permittivity with the cell held is 40.0, and the stiffness against stretching is 258 GPa. A shear thickness vibration's k² is up to 3.5%, with the normal along (x, y, z) = (0.80, 0.59, 0.06). Its motion is along (x, y, z) = (−0.51, 0.58, 0.64), with an e of 0.88 C/m² in size and a stiffness at zero field of 79.3 GPa. The static permittivity along that normal is 30.2.", "In a film that its substrate holds in the plane, the transverse coefficient e₃₁,f, which is the charge on its faces for a stretch in the plane, is up to 0.96 C/m² in size, with the film's normal along (x, y, z) = (0.72, 0.34, 0.61). With that normal, e₃₁,f is −0.96 C/m² for a stretch along (x, y, z) = (−0.68, 0.14, 0.72), against −0.22 for one across that. Of the −0.96, −0.02 comes from the electrons with the atoms held, and −0.94 from the atoms' shifts. The harvesting figure e₃₁,f²/ε is up to 3.8 GPa, with the normal along (x, y, z) = (0.69, 0.38, 0.62), where e₃₁,f is 0.95 C/m² in size and the film's relative permittivity is 27.2.", "In size, the largest longitudinal d is 11.9 pC/N, along (x, y, z) = (−0.93, −0.11, 0.34). The largest voltage coefficient g of a plate with electrodes on its faces, which is d over the free crystal's permittivity, both along its normal, is 32.0 mV m/N, along (x, y, z) = (−0.84, −0.32, 0.43). The largest shear coefficient of any cut is 13.3 pC/N in size, with the field along (x, y, z) = (0.97, 0.00, 0.23), and the shear in a plane that contains the field. The hydrostatic coefficient, which is the polarisation that an equal pressure on all sides gives, is 7.4 pC/N in size.", "For comparison, the crystal was relaxed again and calculated wholly in PBEsol, with a U of 2.4 eV on V. Its volume there is 0.6% smaller. That gives a largest longitudinal e of 3.04 C/m² and d of 15.6 pC/N. That relaxation, and any run in PBEsol with phonons or Berry phases, count in this record's times, but not in its values.", "The remaining notes are on the crystal's structure and ground state.", "The crystal's relaxation began in space group C2/m with 13 atoms in the primitive cell, and didn't keep that symmetry.", "Against the structure on which the magnetic orders were first compared, the lowest one's relaxation strains the crystal by up to 1.6% and shifts atoms by up to 0.14 Å."]}, "run_times": {"this_property": ["r²SCAN+U finite-difference Γ-point phonons with their ground state (13 atoms, 180 k-points, spin-polarised): 37 min on 16 vCPUs (AMD EPYC).", "r²SCAN+U single point with Berry-phase polarisation, 92 runs (13 atoms, spin-polarised): from 67 s (252 k-points) to 2.7 min (392 k-points) on 16 vCPUs, summing to 2.8 h.", "HSE06 single point (13 atoms, 64 k-points, spin-polarised): 6.3 min on 16 vCPUs (AMD EPYC).", "HSE06 DFPT permittivity and Born charges with their ground state (13 atoms, 64 k-points, spin-polarised): 18 min on 32 vCPUs (AMD EPYC).", "PBEsol+U single point, 2 runs (26 atoms, 32 k-points, spin-polarised): 27 to 31 s each on 4 vCPUs (AMD EPYC).", "PBEsol+U single point, 2 runs (spin-polarised): 16 s (13 atoms, 288 k-points) and 59 s (26 atoms, 160 k-points) on 16 vCPUs (AMD EPYC).", "PBEsol+U search for the lowest filling of the orbitals (26 atoms, 12 k-points, spin-polarised, light settings): 4.3 min on 4 vCPUs (AMD EPYC).", "PBEsol+U relaxation, 2 runs (26 atoms, spin-polarised): 35 s (32 k-points, 8 steps) and 38 s (80 k-points, 2 steps) on 16 vCPUs (AMD EPYC).", "PBEsol+U single point with band energies, 3 runs (13 atoms, 288 k-points, spin-polarised): from 25 s (bands at 15 k-points) to 39 s (bands at 248 k-points) on 16 vCPUs (AMD EPYC), summing to 90 s.", "PBEsol+U DFPT Γ-point phonons, permittivity and Born charges with their ground state (13 atoms, 180 k-points, 360-point k-mesh for the field's response in a reduced basis, spin-polarised): 57 min on 16 vCPUs (AMD EPYC).", "PBEsol+U single point with Berry-phase polarisation, 13 runs (13 atoms, 252 k-points, spin-polarised): 47 s to 1.8 min each on 16 vCPUs, summing to 14 min.", "Together these used 86 vCPU-hours."]}}